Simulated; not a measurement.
{"formula": "Hf2Zr3Co2", "space_group": "C2/m", "property": "plasma frequency and Fermi velocity", "method": {"name": "r²SCAN", "program": "The DFT code and BoltzTraP2 26.3.1", "known_error": "In our tests on 28 metals, its plasma frequencies missed the measured ones by 13% in the median and were mostly too high, most of all in the magnets Fe and FeSn, at 1.7 and 2.6 times the measured."}, "notes": ["BoltzTraP2 interpolated the bands from 1663 irreducible k-points. The sums over the Fermi surface are at 300 K, without spin–orbit coupling. The plasma frequency is Drude's, unscreened. All electrons are taken to have one mean free path λ, which isn't calculated. Correlations that make electrons heavier are left out.", "These are the figures of the magnetic order that is given, and can change much with that order.", "The remaining notes are on the crystal's structure and ground state.", "r²SCAN puts the magnetic metals Cr, Fe and Co too low in energy beside many of their compounds, so one that has been made can seem unstable, most of all where that element is among its competing phases.", "r²SCAN can give a metal moments that are too large, or that the real one lacks, and can choose the wrong order."], "caution": "The crystal's structure or ground state is in some doubt; see the notes after the results.", "values": {"plasma_frequency_eV": 2.48, "rms_fermi_velocity_1e5_m_per_s": 2.16, "resistivity_times_mean_free_path_1e-16_ohm_m2": 18.5, "lowest_plasma_frequency_eV": 1.92, "highest_plasma_frequency_eV": 3.07, "resistivity_times_mean_free_path_along_best_axis_1e-16_ohm_m2": 12.5, "resistivity_times_mean_free_path_along_worst_axis_1e-16_ohm_m2": 28.8}, "structure": {"cell": {"a": 11.048, "b": 3.222, "c": 8.283, "beta": 114.09}, "sites": [["Hf", "4i", 0.3371, 0, 0.1801], ["Zr", "2a", 0, 0, 0], ["Zr", "4i", 0.1115, 0, 0.4378], ["Co", "4i", 0.3303, 0, 0.7679]], "relaxed_in": "r²SCAN", "starting_structure": "a calculated one from the Alexandria database"}, "ground_state": {"method": "r²SCAN", "program": "dft", "energy_above_hull_meV_per_atom": 89, "magnetic_order": "antiferromagnetic", "kind_of_order_is_decided_in_this_method": false}, "notes_on_the_results": {"notes": ["The plasma frequency is 3.07 eV along b, 2.31 along a and 1.92 normal to the ab plane, with a root mean square of 2.48. On their own k-mesh, these sums have 0.97 states per eV and atom at the Fermi level.", "The resistivity times λ is 12.5 × 10⁻¹⁶ Ω m² along b, 20.8 at 5° from a and 28.8 at 5° from the normal to the ab plane, with a harmonic mean of 18.5.", "The remaining notes are on the crystal's structure and ground state.", "The magnetic order is undecided, since the lowest states are too close to rank with confidence."]}, "run_times": {"this_property": ["r²SCAN single point with band energies, 11 runs (14 atoms, 375 k-points, spin-polarised): from 74 s (bands at 96 k-points) to 2.7 min (bands at 320 k-points) on 16 vCPUs (AMD EPYC), summing to 20 min.", "BoltzTraP2, band interpolation and Boltzmann transport, 4 runs (14 atoms): from 5 s (22 bands, 96 irreducible k-points) to 20 s (24 bands, 1,663 irreducible k-points) on 4 vCPUs (AMD EPYC), summing to 38 s.", "Together these used 5.5 vCPU-hours."]}}